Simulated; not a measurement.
{"series": "Ions by the loss of dmae from InMeₙ(dmae), in the gas", "what_changes": "the number of Me ligands, n", "about": "These values are gathered from the members' own records, and the series may have further members that aren't given here. A pair of members is compared in the methods that have both. The methods disagree on it if two put it in opposite orders, each by more than any stated margin, and it's otherwise too close to tell if one is within that margin. Signs are counted likewise. A percentage is null where the mean size is within the margin. Agreement between methods doesn't show that they're right.", "quantities": [{"quantity": "the threshold at 0 K of dissociative attachment, with the electron on what is lost, in eV", "methods_and_checks": ["A threshold is the least energy that an electron has to bring for the parts at rest, with no barrier or resonance calculated, and a negative one means that the step gives out energy. Single points in PySCF, in a triple-zeta basis with diffuse functions (quadruple zeta for CCSD(T)), on ωB97X-D3(BJ) structures, with a shared spin–orbit shift and, unless the value is vertical, zero-point energy. A member may never have been made. Each ion has the lowest form that any start reached. Other isomers weren't searched for, and may lie lower. Thresholds of attachment aren't checked against measurements."], "members": [{"member": "e⁻ + In(dmae) → In + dmae⁻", "ωB97M-V": 2.06, "PBE0-D3(BJ)": 2.02, "r²SCAN-D4": 2.04, "B2GP-PLYP-D3(BJ)": 2.2, "CCSD(T)": 2.11}, {"member": "e⁻ + InMe(dmae) → InMe + dmae⁻", "ωB97M-V": 0.65, "PBE0-D3(BJ)": 0.66, "r²SCAN-D4": 0.75, "B2GP-PLYP-D3(BJ)": 0.68}, {"member": "e⁻ + InMe2(dmae) → InMe2 + dmae⁻", "ωB97M-V": 2.34, "PBE0-D3(BJ)": 2.2, "r²SCAN-D4": 2.14, "B2GP-PLYP-D3(BJ)": 2.4}], "agreement": {"margin": 0.05, "all methods": {"on_each_member's_sign": {"agree": 3, "disagree": 0}, "on_each_pair's_order": {"agree": 3, "disagree": 0}}, "PBE0-D3(BJ) against ωB97M-V": {"on_each_member's_sign": {"agree": 3, "disagree": 0}, "on_each_pair's_order": {"agree": 3, "disagree": 0}, "mean_difference": -0.0567, "mean_absolute_difference_as_percent_of_the_mean_size": 3.8, "mean_absolute_difference_in_changes_between_members_as_percent_of_their_mean_size": 8.9}, "r²SCAN-D4 against ωB97M-V": {"on_each_member's_sign": {"agree": 3, "disagree": 0}, "on_each_pair's_order": {"agree": 3, "disagree": 0}, "mean_difference": -0.04, "mean_absolute_difference_as_percent_of_the_mean_size": 6.3, "mean_absolute_difference_in_changes_between_members_as_percent_of_their_mean_size": 17.8}, "B2GP-PLYP-D3(BJ) against ωB97M-V": {"on_each_member's_sign": {"agree": 3, "disagree": 0}, "on_each_pair's_order": {"agree": 3, "disagree": 0}, "mean_difference": 0.0767, "mean_absolute_difference_as_percent_of_the_mean_size": 4.6, "mean_absolute_difference_in_changes_between_members_as_percent_of_their_mean_size": 6.5}}}, {"quantity": "the threshold at 0 K of dissociative ionisation, in eV", "methods_and_checks": ["A threshold is the least energy that an electron has to bring for the parts at rest, with no barrier or resonance calculated, and a negative one means that the step gives out energy. Single points in PySCF, in a triple-zeta basis with diffuse functions (quadruple zeta for CCSD(T)), on ωB97X-D3(BJ) structures, with a shared spin–orbit shift and, unless the value is vertical, zero-point energy. A member may never have been made. Each ion has the lowest form that any start reached. Other isomers weren't searched for, and may lie lower. The check that follows covers only the members that are marked as within it. On 16 measured thresholds of dissociative ionisation (of halomethanes, three hydrides and three carbonyls), ωB97M-V is off by a mean of 0.25 eV (2.1%), which passes the limit of 3% that was set beforehand, as do its trends."], "members": [{"member": "e⁻ + In(dmae) → In⁺ + dmae + 2 e⁻", "ωB97M-V": 9.55, "PBE0-D3(BJ)": 9.41, "r²SCAN-D4": 9.45, "B2GP-PLYP-D3(BJ)": 9.75, "CCSD(T)": 9.71}, {"member": "e⁻ + InMe(dmae) → InMe⁺ + dmae + 2 e⁻", "ωB97M-V": 9.79, "PBE0-D3(BJ)": 9.51, "r²SCAN-D4": 9.51, "B2GP-PLYP-D3(BJ)": 9.83}, {"member": "e⁻ + InMe2(dmae) → InMe2⁺ + dmae + 2 e⁻", "ωB97M-V": 9.89, "PBE0-D3(BJ)": 9.57, "r²SCAN-D4": 9.54, "B2GP-PLYP-D3(BJ)": 10.01}], "agreement": {"margin": 0.05, "all methods": {"on_each_member's_sign": {"agree": 3, "disagree": 0}, "on_each_pair's_order": {"agree": 2, "disagree": 0, "too_close_to_tell": 1}}, "PBE0-D3(BJ) against ωB97M-V": {"on_each_member's_sign": {"agree": 3, "disagree": 0}, "on_each_pair's_order": {"agree": 3, "disagree": 0}, "mean_difference": -0.247, "mean_absolute_difference_as_percent_of_the_mean_size": 2.5, "mean_absolute_difference_in_changes_between_members_as_percent_of_their_mean_size": 52.9}, "r²SCAN-D4 against ωB97M-V": {"on_each_member's_sign": {"agree": 3, "disagree": 0}, "on_each_pair's_order": {"agree": 2, "disagree": 0, "too_close_to_tell": 1}, "mean_difference": -0.243, "mean_absolute_difference_as_percent_of_the_mean_size": 2.5, "mean_absolute_difference_in_changes_between_members_as_percent_of_their_mean_size": 73.5}, "B2GP-PLYP-D3(BJ) against ωB97M-V": {"on_each_member's_sign": {"agree": 3, "disagree": 0}, "on_each_pair's_order": {"agree": 3, "disagree": 0}, "mean_difference": 0.12, "mean_absolute_difference_as_percent_of_the_mean_size": 1.2, "mean_absolute_difference_in_changes_between_members_as_percent_of_their_mean_size": 47.1}}}, {"quantity": "the threshold at 0 K of dissociative attachment, with the electron on what remains, in eV", "methods_and_checks": ["A threshold is the least energy that an electron has to bring for the parts at rest, with no barrier or resonance calculated, and a negative one means that the step gives out energy. Single points in PySCF, in a triple-zeta basis with diffuse functions (quadruple zeta for CCSD(T)), on ωB97X-D3(BJ) structures, with a shared spin–orbit shift and, unless the value is vertical, zero-point energy. A member may never have been made. Each ion has the lowest form that any start reached. Other isomers weren't searched for, and may lie lower. Thresholds of attachment aren't checked against measurements."], "members": [{"member": "e⁻ + In(dmae) → In⁻ + dmae", "note": "One determinant may give only part of the spin–orbit lowering of the free In⁻, so thresholds that produce it may be too high.", "ωB97M-V": 3.55, "PBE0-D3(BJ)": 3.21, "r²SCAN-D4": 3.09, "B2GP-PLYP-D3(BJ)": 3.79, "CCSD(T)": 3.65}, {"member": "e⁻ + InMe(dmae) → InMe⁻ + dmae", "ωB97M-V": 2.28, "PBE0-D3(BJ)": 2.0, "r²SCAN-D4": 1.95, "B2GP-PLYP-D3(BJ)": 2.4}, {"member": "e⁻ + InMe2(dmae) → InMe2⁻ + dmae", "ωB97M-V": 2.85, "PBE0-D3(BJ)": 2.61, "r²SCAN-D4": 2.47, "B2GP-PLYP-D3(BJ)": 2.99}], "agreement": {"margin": 0.05, "all methods": {"on_each_member's_sign": {"agree": 3, "disagree": 0}, "on_each_pair's_order": {"agree": 3, "disagree": 0}}, "PBE0-D3(BJ) against ωB97M-V": {"on_each_member's_sign": {"agree": 3, "disagree": 0}, "on_each_pair's_order": {"agree": 3, "disagree": 0}, "mean_difference": -0.287, "mean_absolute_difference_as_percent_of_the_mean_size": 9.9, "mean_absolute_difference_in_changes_between_members_as_percent_of_their_mean_size": 7.9}, "r²SCAN-D4 against ωB97M-V": {"on_each_member's_sign": {"agree": 3, "disagree": 0}, "on_each_pair's_order": {"agree": 3, "disagree": 0}, "mean_difference": -0.39, "mean_absolute_difference_as_percent_of_the_mean_size": 13.5, "mean_absolute_difference_in_changes_between_members_as_percent_of_their_mean_size": 10.2}, "B2GP-PLYP-D3(BJ) against ωB97M-V": {"on_each_member's_sign": {"agree": 3, "disagree": 0}, "on_each_pair's_order": {"agree": 3, "disagree": 0}, "mean_difference": 0.167, "mean_absolute_difference_as_percent_of_the_mean_size": 5.8, "mean_absolute_difference_in_changes_between_members_as_percent_of_their_mean_size": 9.4}}}]}